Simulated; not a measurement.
{"formula": "Na3NpO4", "space_group": "Fmmm", "property": "altermagnetism and spin splitting", "method": {"name": "r²SCAN+U (U = 1 eV on Np)", "program": "dft", "known_error": "Its classing of a given order agreed with a second analysis for all 137 antiferromagnets in our tests, so it is as sure as the calculated order and structure."}, "notes": ["The values leave out spin–orbit coupling.", "The remaining notes are on the crystal's structure and ground state.", "The moments on neptunium are the spins alone, without the orbital moment, which opposes the spin and is usually as large or larger. The real moments on neptunium, and their order, may be quite different, or they may vanish.", "With spin–orbit coupling a gap in r²SCAN+U is usually too narrow, so it needn't be nearer the real one than the gap without.", "r²SCAN+U can choose the wrong magnetic order, or give one to a crystal that really has none."], "caution": "The crystal's structure or ground state is in some doubt; see the notes after the results.", "structure": {"cell": {"a": 6.661, "b": 9.509, "c": 13.371}, "sites": [["Na", "8e", 0.25, 0.25, 0], ["Na", "8f", 0.25, 0.25, 0.25], ["Na", "8i", 0, 0, 0.117], ["Np", "8i", 0, 0, 0.3687], ["O", "8d", 0.25, 0, 0.25], ["O", "8g", 0.2776, 0, 0], ["O", "16m", 0, 0.2072, 0.3724]], "relaxed_in": "r²SCAN+U (U = 1 eV on Np)", "starting_structure": "a measured one from the Crystallography Open Database"}, "values": {"is_altermagnet": false, "largest_spin_moment_within_a_sphere_μB": 1.72}, "ground_state": {"method": "r²SCAN+U", "program": "dft", "energy_above_hull_meV_per_atom": 0, "magnetic_order": "antiferromagnetic"}, "notes_on_the_results": {"notes": ["In the calculated order, spins are parallel out to 3.51 Å, and opposed in all of the Np–Np pairs at 4.60 Å and in all at 5.72 Å. The real crystal's pattern can be another.", "It isn't an altermagnet, since a translation takes one spin's atoms to the other's, which makes the two spins' bands the same at every k-point. None of the orders that were searched is one.", "The remaining notes are on the crystal's structure and ground state.", "An order of the f orbitals strains the crystal by up to 0.4%, which is averaged out in the structure that is given.", "The ground state's band edges weren't searched for again with spin–orbit coupling, so its gap with that may be too wide."]}}